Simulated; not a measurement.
{"formula": "Ba3Sn2", "space_group": "P4_32_12", "property": "point defect", "of": {"defect": "Ga on Sn's site"}, "method": {"name": "HSE06 supercell at one k-point, with the atoms held where r²SCAN left them after a search in PBEsol, and corrected for its size", "program": "VASP 6.6.1, with our DFT code for the band gap and the permittivities, and pydefect 0.10.1 for the correction"}, "notes": ["Charges from +1 to −1 were calculated, in a supercell of 80 atoms whose images lie 13.4 Å apart. There, at one mean-value k-point, away from Γ, VASP relaxed nine defect structures with PBEsol, and then, with r²SCAN, the best at each charge that the defect held. A relaxation stops, often at its first step in the second functional, once it is predicted to gain under 4 meV more in the first or 8 meV in the second, and that gain is counted. One that runs out of steps may have up to 50 meV left. The size correction (after Kumagai and Oba) uses a static permittivity of 27 to 28 by axis.", "Each charge's spin was chosen at a k-point that splits degenerate levels, and in PBEsol unless another came close there, so a higher one may be the true one. Only the nearest neighbours are listed, so longer bonds may be left out."], "caution": "Some of these results are doubtful; see the notes after them.", "values": {"host_band_gap_eV": 0.75, "stable_charges": [1, 0, -1], "transition_levels": [{"charges": "+1/0", "above_valence_band_eV": 0.23, "below_conduction_band_eV": 0.52}, {"charges": "0/-1", "above_valence_band_eV": 0.38, "below_conduction_band_eV": 0.37}]}, "structure": {"cell": {"a": 6.68, "c": 18.021}, "sites": [["Ba", "4a", 0.1765, 0.1765, 0], ["Ba", "8b", 0.0834, 0.3411, 0.386], ["Sn", "8b", 0.0851, 0.1723, 0.7974]], "relaxed_in": "r²SCAN", "starting_structure": "a calculated one from the Materials Project"}, "ground_state": {"method": "r²SCAN", "program": "our DFT code", "energy_above_hull_meV_per_atom": 0, "magnetic_order": "none"}, "notes_on_the_results": {"notes": ["VASP then ran HSE06 on three of the defect's structures and on the perfect cell, with the atoms held. Those are the states that were stable in r²SCAN or might become so, and the hybrid hasn't tested any other charge. The valence-band top is the perfect cell's highest level, moved by r²SCAN's step from its k-point to the true top, and the gap of 0.8 eV is HSE06's by our DFT code. These values leave out spin–orbit coupling, which narrows the ground state's gap by 0.03 eV.", "As the Fermi level rises through the gap, the defect's charge goes from +1 to 0, then −1. (+1/0) lies 0.23 eV above the valence-band top and 0.52 eV below the conduction-band bottom. (0/−1) lies 0.38 eV above the valence-band top and 0.37 eV below the conduction-band bottom.", "Counting from the valence-band top, the study from r²SCAN's energies, in the same gap, has (+1/0) at 0.28 eV; (0/−1) at 0.45 eV.", "At a charge of −1, it has 1 Sn at 2.89 Å and 2 Ba at 3.45 to 3.50 Å, where Sn had 1 Sn at 2.97 Å and 2 Ba at 3.55 Å. At a charge of 0, with one unpaired electron and 36% of the atoms' spin on one Ga, it has 1 Sn at 2.82 Å and 2 Ba at 3.51 Å, where Sn had 1 Sn at 2.97 Å and 2 Ba at 3.55 Å. At a charge of +1, with two unpaired electrons and 34% of the atoms' spin on one Ga, it has 1 Sn at 2.76 Å and 2 Ba at 3.55 to 3.57 Å, where Sn had 1 Sn at 2.97 Å and 2 Ba at 3.55 Å.", "The charge 0 is stable by only 0.07 eV, which is within this method's error, so it may not be stable at all.", "The remaining notes are on the crystal's structure and ground state.", "At its size, the gap in r²SCAN is typically 20 to 40% too narrow, by our tests, and can be under half the real one."], "on_the_method": {"known_error": "Only two deep acceptors' levels were checked, which were 0.06 and 0.13 eV deeper than measured."}}, "run_times": {"this_property": ["Our DFT code, r²SCAN single point (20 atoms, 16 k-points): 16 s on 4 vCPUs (Intel Xeon 6975P-C).", "Our DFT code, r²SCAN single point (20 atoms, 50 k-points): 36 s on 4 vCPUs (Intel Xeon 6975P-C).", "Our DFT code, HSE06 single point with band energies (20 atoms, 16 k-points, bands at 4 k-points): 4.9 min on 32 vCPUs (AMD EPYC).", "Our DFT code, r²SCAN single point with band energies (20 atoms, 36 k-points, bands at 4 k-points): 48 s on 4 vCPUs (Intel Xeon 6975P-C).", "Our DFT code, r²SCAN DFPT Γ-point phonons, permittivity and Born charges with their ground state (20 atoms, 50 k-points, further k-points of its own for the field's response): 5.9 min on 16 vCPUs (AMD EPYC).", "pydefect, finite-size charge corrections, 11 runs: 2 to 3 s each on 4 vCPUs, summing to 25 s.", "Its runs, timed or not, include those on the perfect crystal, and the semilocal search for the defect's structures."]}}